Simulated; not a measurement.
{"formula": "V2Ru3Zn", "space_group": "P4/mmm", "property": "surface energy and work function", "of": {"face": "(0 0 1)", "terminations": ["Ru, with V at 1.32 Å beneath it as cut", "Zn, with Ru at 1.59 Å beneath it as cut"]}, "method": {"name": "r²SCAN on a slab", "program": "dft", "known_error": "In our r²SCAN tests, work functions were 0.2 eV too low on average and up to 0.7 (37 faces of 16 crystals), and five elements' mean surface energies within 21% of measurement; compounds' are untested."}, "notes": ["The surface stress is rough: in our test on one face of a metal, it went from 0.8 to 1.9 N/m with the mesh and the thickness.", "The cut breaks 44.7 Ru–Zn (2.65 Å), 11.2 Ru–Ru (3.19 Å) and 11.2 V–Zn (2.92 Å) bonds per nm², for the two new faces together.", "The slab's two sides differ, so its energy and stress are their means, and any pair of numbers is in the order of the terminations.", "The slab is bare and stoichiometric. A learned potential (PET-OMat) chose its cut and starting positions, from which r²SCAN relaxed it, with its middle held. A reconstruction may have been missed, and no other thickness was tried."], "caution": "Some of these results are doubtful; see the notes after them.", "values": {"mean_surface_energy_J_per_m2": 2.07, "work_function_eV": [4.1, 3.64], "mean_tensile_surface_stress_averaged_over_directions_N_per_m": 1.9, "outer_atoms_move_out_from_slab_middle_A": [{"Ru": -0.11}, {"Zn": -0.02}]}, "structure": {"cell": {"a": 2.992, "c": 8.955}, "sites": [["V", "2g", 0, 0, 0.1744], ["Ru", "1c", 0.5, 0.5, 0], ["Ru", "2h", 0.5, 0.5, 0.3221], ["Zn", "1b", 0, 0, 0.5]], "relaxed_in": "r²SCAN", "starting_structure": "a calculated one from the Open Quantum Materials Database", "slab": {"atoms": 12, "thickness_A": 17.9, "surface_cell": {"a": 2.99, "b": 2.99, "gamma": 90.0}}}, "ground_state": {"method": "r²SCAN", "program": "dft", "energy_above_hull_meV_per_atom": 0, "magnetic_order": "ferromagnetic", "kind_of_order_is_decided_in_this_method": false}, "notes_on_the_results": {"notes": ["The slab loses the crystal's weak moments, of up to 0.06 μB, so its energy is counted from the crystal without them. A run can lose moments even where they would lower its energy, so a slab with moments may be lower.", "The remaining notes are on the crystal's structure and ground state.", "DFT often gives a metal weak moments that the real one lacks, so this one's may not be real."]}, "run_times": {"this_property": ["The learned potential PET-OMat, first guess at the structure, which DFT may not use (6 atoms): 8 s on 4 vCPUs (Intel Xeon).", "The learned potential PET-OMat, screening and relaxations of candidate slabs, 3 runs (at most 96 atoms): from 31 s (1 face) to 99 s (14 faces) on 16 vCPUs, summing to 2.8 min.", "r²SCAN relaxation in a fixed cell, 6 runs (spin-polarised, cell with vacuum): from 30 s (12 atoms, 169 k-points, 4 steps) to 6.9 min (48 atoms, 39 k-points, 5 steps) on 16 vCPUs (Intel Xeon), summing to 17 min.", "r²SCAN single point, 2 runs: 20 s (6 atoms, 2,888 k-points) and 59 s (12 atoms, 361 k-points, cell with vacuum) on 4 vCPUs (Intel Xeon).", "r²SCAN single point, 12 runs (spin-polarised): from 20 s (6 atoms, 2,888 k-points) to 4.3 min (48 atoms, 76 k-points, cell with vacuum) on 16 vCPUs (Intel Xeon), summing to 17 min.", "Together these used 9.9 vCPU-hours.", "These runs were for 5 cuts of its faces together."]}}